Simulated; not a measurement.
{"formula": "Mg2NiCr3S8", "space_group": "R-3m", "property": "plasma frequency and Fermi velocity", "method": {"name": "r²SCAN", "program": "The DFT code and BoltzTraP2 26.3.1", "known_error": "In our tests on 28 metals, its plasma frequencies missed the measured ones by 13% in the median and were mostly too high, most of all in the magnets Fe and FeSn, at 1.7 and 2.6 times the measured."}, "notes": ["BoltzTraP2 interpolated the bands from 580 irreducible k-points. The sums over the Fermi surface are at 300 K, without spin–orbit coupling. The plasma frequency is Drude's, unscreened. All electrons are taken to have one mean free path λ, which isn't calculated. Correlations that make electrons heavier are left out.", "These are the figures of the magnetic order that is given, and can change much with that order.", "The remaining notes are on the crystal's structure and ground state.", "Without a U, r²SCAN can turn an insulating sulfide or selenide with moments into a metal, as r²SCAN did GaV₄S₈ in our tests, though most such metals had no gap in HSE06 either.", "r²SCAN can give a metal moments that are too large, or that the real one lacks, and can choose the wrong order."], "caution": "Some of these results are doubtful; see the notes after them.", "structure": {"cell": {"a": 7.156, "c": 17.491}, "sites": [["Mg", "6c", 0, 0, 0.3753], ["Ni", "3a", 0, 0, 0], ["Cr", "9d", 0.5, 0, 0.5], ["S", "6c", 0, 0, 0.2378], ["S", "18h", 0.1476, 0.8524, 0.0861]], "relaxed_in": "r²SCAN", "starting_structure": "a calculated one from the Materials Project"}, "values": {"plasma_frequency_eV": 0.98, "rms_fermi_velocity_1e5_m_per_s": 2.1, "resistivity_times_mean_free_path_1e-16_ohm_m2": 118, "lowest_plasma_frequency_eV": 0.83, "highest_plasma_frequency_eV": 1.21, "resistivity_times_mean_free_path_along_best_axis_1e-16_ohm_m2": 78.1, "resistivity_times_mean_free_path_along_worst_axis_1e-16_ohm_m2": 158, "spin_polarisation_of_current_percent": -100}, "ground_state": {"method": "r²SCAN", "program": "dft", "energy_above_hull_meV_per_atom": 51, "magnetic_order": "ferrimagnetic"}, "notes_on_the_results": {"notes": ["The plasma frequency is 0.83 eV in the ab plane and 1.21 along c, with a root mean square of 0.98.", "The resistivity times λ is 158 × 10⁻¹⁶ Ω m² in the ab plane and 78.1 along c, with a harmonic mean of 118.", "The mean plasma frequency is 0.00 eV for the majority spin and 0.98 eV for the minority spin, which add in squares. In these sums the two spins have 0.00 and 0.15 states per eV and atom. With one relaxation time, the current's spin polarisation is 100%, in favour of the minority spin.", "In this method it has few carriers, whose number rests on a slight overlap of the bands, so these figures are only rough."]}, "run_times": {"this_property": ["r²SCAN single point with band energies, 4 runs (14 atoms, 484 k-points, spin-polarised): from 22 s (bands at 44 k-points) to 28 s (bands at 320 k-points) on 16 vCPUs (AMD EPYC), summing to 96 s.", "BoltzTraP2, band interpolation and Boltzmann transport, 4 runs (14 atoms, 4 bands): from 2 s (44 irreducible k-points) to 5 s (580 irreducible k-points) on 4 vCPUs, summing to 12 s.", "r²SCAN single point with band energies, 4 runs (14 atoms, 484 k-points, spin-polarised): from 40 s (bands at 290 k-points) to 58 s (bands at 320 k-points) on 16 vCPUs (AMD EPYC), summing to 3.0 min.", "Together these used 75 vCPU-minutes."]}}